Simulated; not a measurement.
{"formula": "FeNbO4", "space_group": "C2/m", "property": "vacancy", "of": {"defect": "Fe vacancy", "charge": 0}, "method": {"name": "r²SCAN+U (U = 2.5 eV on Fe) supercell, relaxed in a fixed cell", "program": "dft", "known_error": ""}, "notes": ["It is in an antiferromagnetic supercell of 96 atoms that repeats every 10.2 Å.", "With a U, the energy of elemental Fe has a shift that is fitted to measured formation enthalpies.", "In the compound the chemical potential of Fe is at most its element's, and wherever it is lower, the vacancy costs less by as much.", "Only the neutral defect was calculated, though in a crystal with a gap a charged one may cost less.", "The remaining notes are on the crystal's structure and ground state.", "In our tests on oxides, the gap in r²SCAN with a U missed measured ones by 0.5 eV on average, and was about as often too wide as too narrow.", "r²SCAN+U can choose the wrong magnetic order, or give one to a crystal that really has none."], "structure": {"cell": {"a": 12.549, "b": 3.838, "c": 6.694, "beta": 107.55}, "sites": [["Fe", "4i", 0.1985, 0, 0.3103], ["Nb", "4i", 0.1032, 0, 0.7279], ["O", "4i", 0.054, 0, 0.3657], ["O", "4i", 0.137, 0, 0.0091], ["O", "4i", 0.2568, 0, 0.6472], ["O", "4i", 0.3651, 0, 0.2988]], "relaxed_in": "r²SCAN+U (U = 2.5 eV on Fe)", "starting_structure": "a calculated one from the Materials Project"}, "values": {"formation_energy_with_its_atom_put_in_its_element_eV": 8.45, "element_as": "Fe's fitted energy", "change_of_net_moment_muB": 2.0}, "ground_state": {"method": "r²SCAN+U", "program": "dft", "energy_above_hull_meV_per_atom": 0, "magnetic_order": "antiferromagnetic"}, "notes_on_the_results": {"notes": ["Relaxing moves the nearest atoms: 6 O by 0.02 to 0.21 Å outwards.", "The crystal's gap in r²SCAN+U is 2.71 eV, and the vacancy leaves 3.0 empty states in it, about 0.7 eV above the valence band. Further empty levels lie down to about 0.3 eV under the conduction band.", "If Fe's charge in the crystal is +3, as was assumed, its vacancy leaves three holes. A U can hold them on single atoms, so relaxations were started with them on chosen atoms, and with none chosen. In the lowest, no single atom with a U takes up much of them. Of the three starts, one ended in that state. The start on 2 Fe at 3.1 Å and 1 Fe at 3.8 Å ended with them on no single atom with a U, 0.07 eV higher. The start on 2 Fe at 3.1 Å and 1 Fe at 5.1 Å ended with them on no single atom with a U, 0.33 eV higher, and with a net moment of 4.0 μB in the cell against the lowest's 2.0. No start put a lone hole on a single anion. Other placements may be lower.", "A learned potential (PET-OMat) gave DFT its first guess. It also pushed the atoms around this vacancy to look for other minima, and the lowest that it reached in that way led DFT to a higher form. Four further starting structures for DFT had a new bond between two of the vacancy's anions, or one anion moved into the empty site. Those gave no clearly lower form. Also relaxed: the same site from a pushed guess, 0.11 eV higher (its largest move is O's 1.12 Å and its shortest new contact is O–O at 1.38 Å); the same site from a starting structure with bonded anions, 0.14 eV higher (its largest move is O's 1.29 Å and its shortest new contact is O–O at 1.34 Å); the same site from a starting structure with bonded anions, 0.50 eV higher (its largest move is O's 0.90 Å and its shortest new contact is O–O at 1.47 Å); the same site from a starting structure with an anion in the empty site, 0.57 eV higher."]}, "run_times": {"this_property": ["The learned potential PET-OMat, relaxations of a supercell with a vacancy (95 atoms, 1 defect position): 94 s on 16 vCPUs (Intel Xeon).", "r²SCAN+U relaxation in a fixed cell, 20 runs (6 k-points, spin-polarised): from 76 s (96 atoms, 6 steps) to 9.2 min (95 atoms, 12 steps) on 16 vCPUs, summing to 73 min.", "r²SCAN+U single point, 5 runs (spin-polarised): from 5 s (24 atoms, 24 k-points) to 3.1 min (95 atoms, 18 k-points) on 16 vCPUs, summing to 7.0 min.", "Together these used 22 vCPU-hours.", "Its runs, timed or not, include those on the perfect crystal, but not any shared ones behind its element's energy."]}}